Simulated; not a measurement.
{"series": "Core levels of the products of the adsorption of compounds of Mo on bare monoclinic HfO₂(001)", "what_changes": "the ligands", "about": "These values are gathered from the members' own records, and the series may have further members that aren't given here. A pair of members is compared in the methods that have both. The methods disagree on it if two put it in opposite orders, each by more than any stated margin, and it's otherwise too close to tell if one is within that margin. Signs are counted likewise. A percentage is null where the mean size is within the margin. Agreement between methods doesn't show that they're right.", "quantities": [{"quantity": "Mo 3d5/2 binding energy from the clean face's vacuum level, in eV", "methods_and_checks": ["Plane-wave PAW DFT in VASP 6.6.1, as the difference of total energies with and without a core hole, corrected on a surface for the hole's periodic images. Each functional takes the same structure, which r²SCAN+rVV10 in our DFT code relaxed, mostly from a learned potential's proposal. Each element's binding energies are tied to one measured line, so the functionals' agreement on their size shows little, and it's their changes between members that test them. The runs have a frozen core, and on our test molecules r²SCAN's 2p shifts of Al, Si, P and S were on average 6 to 7% larger than all-electron PySCF's, by up to 0.6 eV, and some metals' were off by as large a share or more. A small shift whose initial- and final-state parts nearly cancel can be off by a larger one. A member with unlike atoms of an element gives the sort that its note names. Unless the quantity names an element, that atom can be of another element from one member to the next, as the one that binds comes first. Outside metals each face has its own zero, its vacuum level, so a change of binding energy between faces includes that of their potentials, and spectra wouldn't show it as it stands. Members can differ in their site and coverage, and their own records have the known errors."], "members": [{"member": "MoO2Cl2", "note": "3d5/2 of Mo in ClMoO2, bonded to 2 O and Cl, and to 2 O of the surface; its own record has a doubt; its sort is unchecked against measurements. Its energy was slow to settle, probably as electrons drifted into a level that the hole pulls down, so every functional's value may include some or all of that transfer.", "r²SCAN": 237.95, "HSE06": 238.75, "PBEsol": 237.47}, {"member": "MoF6", "note": "3d5/2 of Mo in F4Mo, bonded to 4 F, and to 2 O of the surface; its own record has a doubt; its sort is unchecked against measurements. Its energy was slow to settle, probably as electrons drifted into a level that the hole pulls down, so every functional's value may include some or all of that transfer. Its values, but for PBEsol's, are from a second start, which stops sooner, with less transfer of electrons, and where a transfer is real the first may be the better.", "r²SCAN": 240.06, "HSE06": 241.13, "PBEsol": 239.39}], "agreement": {"margin": 0.1, "all methods": {"on_each_member's_sign": {"agree": 2, "disagree": 0}, "on_each_pair's_order": {"agree": 1, "disagree": 0}}, "HSE06 against r²SCAN": {"on_each_member's_sign": {"agree": 2, "disagree": 0}, "on_each_pair's_order": {"agree": 1, "disagree": 0}, "mean_difference": 0.935, "mean_absolute_difference_as_percent_of_the_mean_size": 0.4, "mean_absolute_difference_in_changes_between_members_as_percent_of_their_mean_size": 12.8}, "PBEsol against r²SCAN": {"on_each_member's_sign": {"agree": 2, "disagree": 0}, "on_each_pair's_order": {"agree": 1, "disagree": 0}, "mean_difference": -0.575, "mean_absolute_difference_as_percent_of_the_mean_size": 0.2, "mean_absolute_difference_in_changes_between_members_as_percent_of_their_mean_size": 9.0}}}, {"quantity": "shift of the named atom's line from the free molecule's, in eV", "methods_and_checks": ["Plane-wave PAW DFT in VASP 6.6.1, as the difference of total energies with and without a core hole, corrected on a surface for the hole's periodic images. Each functional takes the same structure, which r²SCAN+rVV10 in our DFT code relaxed, mostly from a learned potential's proposal. Each element's binding energies are tied to one measured line, so the functionals' agreement on their size shows little, and it's their changes between members that test them. The runs have a frozen core, and on our test molecules r²SCAN's 2p shifts of Al, Si, P and S were on average 6 to 7% larger than all-electron PySCF's, by up to 0.6 eV, and some metals' were off by as large a share or more. A small shift whose initial- and final-state parts nearly cancel can be off by a larger one. A member with unlike atoms of an element gives the sort that its note names. Unless the quantity names an element, that atom can be of another element from one member to the next, as the one that binds comes first. Outside metals each face has its own zero, its vacuum level, so a change of binding energy between faces includes that of their potentials, and spectra wouldn't show it as it stands. Members can differ in their site and coverage, and their own records have the known errors."], "members": [{"member": "MoO2Cl2", "note": "3d5/2 of Mo in ClMoO2, bonded to 2 O and Cl, and to 2 O of the surface; counted from free MoO2Cl2's Mo bonded to 2 O and 2 Cl; its own record has a doubt; its sort is unchecked against measurements. Its energy was slow to settle, probably as electrons drifted into a level that the hole pulls down, so every functional's value may include some or all of that transfer.", "r²SCAN": -1.66, "HSE06": -1.52, "PBEsol": -1.67}, {"member": "MoF6", "note": "3d5/2 of Mo in F4Mo, bonded to 4 F, and to 2 O of the surface; counted from free MoF6's Mo bonded to 6 F; its own record has a doubt; its sort is unchecked against measurements. Its energy was slow to settle, probably as electrons drifted into a level that the hole pulls down, so every functional's value may include some or all of that transfer. Its values, but for PBEsol's, are from a second start, which stops sooner, with less transfer of electrons, and where a transfer is real the first may be the better.", "r²SCAN": -3.61, "HSE06": -3.7, "PBEsol": -3.52}], "agreement": {"margin": 0.1, "all methods": {"on_each_member's_sign": {"agree": 2, "disagree": 0}, "on_each_pair's_order": {"agree": 1, "disagree": 0}}, "HSE06 against r²SCAN": {"on_each_member's_sign": {"agree": 2, "disagree": 0}, "on_each_pair's_order": {"agree": 1, "disagree": 0}, "mean_difference": 0.025, "mean_absolute_difference_as_percent_of_the_mean_size": 4.4, "mean_absolute_difference_in_changes_between_members_as_percent_of_their_mean_size": 11.8}, "PBEsol against r²SCAN": {"on_each_member's_sign": {"agree": 2, "disagree": 0}, "on_each_pair's_order": {"agree": 1, "disagree": 0}, "mean_difference": 0.04, "mean_absolute_difference_as_percent_of_the_mean_size": 1.9, "mean_absolute_difference_in_changes_between_members_as_percent_of_their_mean_size": 5.1}}}, {"quantity": "shift from the substrate's own line, of a surface atom that the species has changed, in eV", "methods_and_checks": ["Plane-wave PAW DFT in VASP 6.6.1, as the difference of total energies with and without a core hole, corrected on a surface for the hole's periodic images. Each functional takes the same structure, which r²SCAN+rVV10 in our DFT code relaxed, mostly from a learned potential's proposal. Each element's binding energies are tied to one measured line, so the functionals' agreement on their size shows little, and it's their changes between members that test them. The runs have a frozen core, and on our test molecules r²SCAN's 2p shifts of Al, Si, P and S were on average 6 to 7% larger than all-electron PySCF's, by up to 0.6 eV, and some metals' were off by as large a share or more. A small shift whose initial- and final-state parts nearly cancel can be off by a larger one. A member with unlike atoms of an element gives the sort that its note names. Unless the quantity names an element, that atom can be of another element from one member to the next, as the one that binds comes first. Outside metals each face has its own zero, its vacuum level, so a change of binding energy between faces includes that of their potentials, and spectra wouldn't show it as it stands. Members can differ in their site and coverage, and their own records have the known errors."], "members": [{"member": "MoO2Cl2", "note": "4f7/2 of surface Hf bonded to 5 O, and to O of the species; its sort is unchecked against measurements", "r²SCAN": -0.13, "HSE06": -0.13, "PBEsol": -0.09}, {"member": "MoF6", "note": "4f7/2 of surface Hf bonded to 4 O, and to F of the species; its sort is unchecked against measurements", "r²SCAN": 0.1, "HSE06": 0.12, "PBEsol": 0.11}], "agreement": {"margin": 0.1, "all methods": {"on_each_member's_sign": {"agree": 0, "disagree": 0, "too_close_to_tell": 2}, "on_each_pair's_order": {"agree": 1, "disagree": 0}}, "HSE06 against r²SCAN": {"on_each_member's_sign": {"agree": 1, "disagree": 0, "too_close_to_tell": 1}, "on_each_pair's_order": {"agree": 1, "disagree": 0}, "mean_difference": 0.01, "mean_absolute_difference_as_percent_of_the_mean_size": 8.7, "mean_absolute_difference_in_changes_between_members_as_percent_of_their_mean_size": 8.7}, "PBEsol against r²SCAN": {"on_each_member's_sign": {"agree": 0, "disagree": 0, "too_close_to_tell": 2}, "on_each_pair's_order": {"agree": 1, "disagree": 0}, "mean_difference": 0.025, "mean_absolute_difference_as_percent_of_the_mean_size": 21.7, "mean_absolute_difference_in_changes_between_members_as_percent_of_their_mean_size": 13.0}}}]}